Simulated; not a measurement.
{"formula": "InGa4Bi", "space_group": "P6/mmm", "property": "orbital make-up of the electronic states", "method": {"name": "r²SCAN, with Löwdin's projections of the states", "program": "our DFT code", "known_error": "In our tests on 61 crystals, our DFT code and VASP agreed within 0.05 eV on a centre and 1 point on a share nine times in ten, but another choice of orbitals often changes a share by 10 to 60% of itself, and typically moves a centre by 0.1 eV, or by 0.3 for an early metal's d and 0.7 for a metal's p."}, "notes": ["Our DFT code projects the states on free atoms' orbitals, made orthogonal by Löwdin's method, and our own script averages over energy, so counts and shares are approximate.", "A shell's centre is the mean energy of the middle 80% of its filled states, over all its element's atoms, and its marks are the means around their 10% and 90% points. Its count includes its share of the bonds, so a formally empty shell has one too.", "Energies are from the Fermi level, and states are counted down to −17 eV. A shell may have gaps between its marks, so its centre is a mean and needn't be a level. Weight in a distant band can pull a mark far out, and the centre too.", "Densities of states are of both spins, and are converged to about 5%, except beside narrow peaks and in dips. Those at the Fermi level are averaged over about 0.1 eV, so beside a steep edge they take in its tail.", "The rest of the states lies in shells that aren't named, such as most elements' outer s, or in no orbital, as between the atoms.", "These states are calculated without spin–orbit coupling, which would split Bi 6p and In 5p."], "caution": "The crystal's structure or ground state is in some doubt; see the notes after the results.", "structure": {"cell": {"a": 4.332, "c": 8.519}, "sites": [["In", "1a", 0, 0, 0], ["Ga", "4h", "1/3", "2/3", 0.2448], ["Bi", "1b", 0, 0, 0.5]], "relaxed_in": "r²SCAN", "starting_structure": "a calculated one from the Alexandria database"}, "values": {"filled_shells": {"In 5s": {"electrons_per_atom": 1.4, "centre_eV": -3.97, "lower_mark_eV": -7.9, "upper_mark_eV": -0.8}, "In 5p": {"electrons_per_atom": 1.3, "centre_eV": -4.0, "lower_mark_eV": null, "upper_mark_eV": -0.6}, "Ga 4s": {"electrons_per_atom": 1.1, "centre_eV": -6.29, "lower_mark_eV": -9.7, "upper_mark_eV": -1.8}, "Ga 4p": {"electrons_per_atom": 2.0, "centre_eV": -3.83, "lower_mark_eV": null, "upper_mark_eV": -0.7}, "Bi 6s": {"electrons_per_atom": 1.8, "centre_eV": -10.62, "lower_mark_eV": -12.2, "upper_mark_eV": -4.7}, "Bi 6p": {"electrons_per_atom": 2.7, "centre_eV": -2.64, "lower_mark_eV": -7.1, "upper_mark_eV": -0.5}}, "states_at_the_fermi_level_per_eV_per_atom": 0.41, "mean_states_per_eV_per_atom_in_ranges_from_the_fermi_level": {"−1.5 to 0 eV": 0.39, "−0.3 to 0 eV": 0.36, "0 to 0.3 eV": 0.46, "0 to 1.5 eV": 0.44}, "shares_at_the_fermi_level_percent": {"Ga 4p": 42, "Bi 6p": 27, "Ga 4s": 11, "In 5p": 9, "In 5s": 7, "Bi 6s": 1, "the rest": 2}, "states_at_the_fermi_level_per_eV_per_atom_of_its_element": {"In 5s": 0.16, "In 5p": 0.23, "Ga 4s": 0.07, "Ga 4p": 0.26, "Bi 6s": 0.024, "Bi 6p": 0.67}}, "ground_state": {"method": "r²SCAN", "program": "our DFT code", "energy_above_hull_meV_per_atom": 168, "magnetic_order": "none"}, "notes_on_the_results": {"notes": ["Part of In 5p lies far down, among the s bands, which pull its lower mark down to −9.0 eV, so that isn't given as a value.", "Part of Ga 4p lies far down, among the s bands, which pull its lower mark down to −9.3 eV, so that isn't given as a value.", "Within 1.5 eV of the Fermi level the density of states, per eV and atom and averaged over about 0.1 eV, is highest (0.54) at the upper end of that range. Within 1.5 eV of the Fermi level it is lowest (0.34) at −1.10 eV.", "The remaining notes are on the crystal's structure and ground state.", "The crystal's relaxation moved far from the starting structure."]}, "run_times": {"this_property": ["Our DFT code, r²SCAN single point with density of states (6 atoms, 400 k-points, 2,592-point k-mesh for the density of states): 47 s on 4 vCPUs (Intel Xeon)."]}}